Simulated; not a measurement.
{"formula": "Ni3PdSi4", "space_group": "P2_1/m", "property": "Bader charges", "method": {"name": "r²SCAN, with Bader's analysis of the density", "program": "our DFT code", "known_error": "In our tests on over 100 crystals, our DFT code's and VASP's mean charges of an element differed by 0.01 e in the median, and by about 0.3 e at most, in perchlorates, where our DFT code's match a calculation with all the electrons."}, "notes": ["Sites are numbered by element in the order of the structure's list, and are given only where an element's atoms differ by 0.05 e or more.", "A Bader charge is not an oxidation state: in a salt it's usually smaller, and in an alloy it also counts how the atoms share the space.", "Our own script averages the atoms' charges, and gives any maximum of the density on a bond between two like atoms of a non-metal or metalloid to those atoms.", "Electrons between the atoms, as in an electride, count as an atom's unless the density has a maximum there."], "structure": {"cell": {"a": 5.247, "b": 3.362, "c": 11.474, "beta": 90.28}, "sites": [["Ni", "2e", 0.0026, 0.25, 0.3509], ["Ni", "2e", 0.5063, 0.25, 0.4103], ["Ni", "2e", 0.5079, 0.25, 0.9006], ["Pd", "2e", 0.0063, 0.25, 0.8412], ["Si", "2e", 0.1786, 0.25, 0.5395], ["Si", "2e", 0.2023, 0.25, 0.0392], ["Si", "2e", 0.6615, 0.25, 0.2203], ["Si", "2e", 0.6766, 0.25, 0.6979]], "relaxed_in": "r²SCAN", "starting_structure": "an ordered model of a disordered alloy, made by putting other elements into a structure from the Materials Project or the Crystallography Open Database and relaxing it with the learned potential PET-OMat"}, "values": {"mean_charges_e": {"Ni": -0.45, "Pd": -0.78, "Si": 0.53}, "charges_of_unlike_sites_e": {"Ni1": -0.46, "Ni2": -0.5, "Ni3": -0.4, "Si1": 0.51, "Si2": 0.63, "Si3": 0.47, "Si4": 0.52}, "mean_basin_volumes_Å3": {"Ni": 12.1, "Pd": 16.6, "Si": 12.1}}, "ground_state": {"method": "r²SCAN", "program": "our DFT code", "energy_above_hull_meV_per_atom": 32, "magnetic_order": "none"}, "run_times": {"this_property": ["Our DFT code, r²SCAN single point with Bader charges (16 atoms, 420 k-points): 29 s on 16 vCPUs (Intel Xeon)."]}}